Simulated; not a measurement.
{"molecule": "RuCpMe", "what": "The cross section and rate for the ionisation of (cyclopentadienyl)(methyl)ruthenium by electrons, with its polarisability, in the gas", "formula": "C6H8Ru", "ligands": {"Cp": "cyclopentadienyl", "Me": "methyl"}, "about": "Each species is calculated as one molecule in vacuum, in its lowest form found. Molecules are chosen to fill series, and some have never been made.", "series": ["The ions of MCpMe, in the gas", "The ions of RuMeX, in the gas", "The ions of RuCpX, in the gas", "The ions of RuCp₂₋ₙMeₙ, in the gas", "The ions of RuCpMe(CO)ₙ, in the gas"], "method": {"structure": "The lowest form found of the neutral, a singlet, from starts that the learned potential OrbMol-v2 proposed. It was relaxed in ωB97X-D3(BJ), in PySCF.", "cross_section": "The binary-encounter-Bethe (BEB) model of Kim and Rudd (Phys. Rev. A 50, 3954), a formula with no fitted constant, on the binding and kinetic energies of Hartree–Fock orbitals from PySCF 2.15.1. Those are in def2-TZVP. The level with the largest share (59%) of the orbital that ωB97X-D3(BJ)'s ion lacks is moved to ωB97M-V's vertical ionisation energy, as is any that lies above that, and the others keep Hartree–Fock's energies, which are often too deep. The rates depend strongly on those levels, so they're rougher than the peak. It's the total over all the ions that a collision gives, but leaves out excitation followed by autoionisation. Orbitals of like energies are listed together. Atoms beyond Ne have that basis uncontracted, and SBKJC core potentials, after Huo and Kim (Chem. Phys. Lett. 319, 576). Ionisation from those cores is left out.", "on_G₀W₀'s_levels": "The same sum, on ωB97X-D3(BJ)'s orbitals in that basis, with their binding energies from PySCF's G₀W₀ (density-fitted, by analytic continuation), and with no level moved. Each estimates a band of the photoelectron spectrum, without spin–orbit coupling, though beyond about 20 eV a real band often breaks up into satellites. Levels that DFT puts deeper than 40 eV only keep DFT's energies, and are marked so. A level's make-up is Löwdin's, in the free atoms' orbitals.", "dipole_and_polarisability": "ωB97M-V without its VV10 term, in PySCF, with all electrons in x2c-TZVPPall and diffuse functions. The polarisability is the electronic part alone, from the dipole in small static fields."}, "checks_against_measurements": ["On 1 measured peak cross section of a transition metal's compound, BEB on Hartree–Fock's levels is off by 0.30 Å² (2.0%), but that is too few to judge. BEB on G₀W₀'s levels is off by 9.7%.", "The rates, and the cross sections away from the peak, aren't checked.", "On 23 measured first photoelectron bands of transition metals' compounds (mostly closed shells), G₀W₀ is off by a mean of 0.25 eV (2.6%) and at most 0.7 eV, which passes the limit of 5% that was set beforehand. Their deeper levels aren't checked.", "On 16 measured polarisabilities (of hydrides, halides, three metallocenes and OsO4), ωB97M-V is off by a mean of 0.31 Å³ (3.6%), which passes the limit of 6% that was set beforehand, as do its trends. It had no case like this one, so this counts as unchecked."], "vertical_ionisation_energy_eV": {"ωB97M-V": 7.18, "PBE0-D3(BJ)": 7.09, "r²SCAN-D4": 7.03, "B2GP-PLYP-D3(BJ)": 7.23, "CCSD(T)": 7.3}, "Hartree–Fock_orbitals_[binding_eV,kinetic_eV,electrons]": [[8.3, 39.3, 2, "moved to the ionisation energy"], [9.7, 60.5, 4], [10.2, 36.5, 2], [10.5, 53.4, 2], [11.0, 43.6, 2], [13.7, 25.9, 4], [14.4, 30.4, 2], [14.6, 36.3, 4], [15.6, 33.6, 4], [19.7, 27.1, 2], [20.5, 35.8, 4], [23.7, 32.9, 2], [26.5, 41.5, 4], [32.0, 39.5, 2], [59.3, 59.6, 6], [86.7, 37.1, 2], [305.7, 435.9, 12]], "BEB_cross_section_Å²": {"8 eV": 0.207, "10 eV": 0.776, "12 eV": 2.02, "15 eV": 4.17, "20 eV": 8.33, "30 eV": 14.2, "50 eV": 19.0, "70 eV": 20.0, "100 eV": 19.4, "200 eV": 15.5, "500 eV": 9.12, "1000 eV": 5.54}, "its_peak": {"eV": 73, "Å²": 20.0}, "BEB_rate_coefficient_for_Maxwellian_electrons_m³_per_s": {"kT = 2 eV": {"value": 1.1e-15, "with_the_methods'_highest_and_lowest_ionisation_energies": [1.1e-15, 1.2e-15]}, "kT = 3 eV": {"value": 6.5e-15, "with_the_methods'_highest_and_lowest_ionisation_energies": [6.3e-15, 6.8e-15]}, "kT = 5 eV": {"value": 3.4e-14, "with_the_methods'_highest_and_lowest_ionisation_energies": [3.3e-14, 3.4e-14]}, "kT = 10 eV": {"value": 1.5e-13, "with_the_methods'_highest_and_lowest_ionisation_energies": [1.5e-13, 1.5e-13]}}, "on_G₀W₀'s_levels": {"G₀W₀_levels_[binding_eV,kinetic_eV,electrons,make-up]": [[7.2, 49.9, 2, "54% Ru 4d, 41% C 2p"], [7.7, 59.7, 4, "81% Ru 4d"], [8.9, 46.6, 2, "53% C 2p, 42% Ru 4d"], [10.1, 39.8, 2, "72% C 2p, 23% Ru 4d"], [10.3, 42.5, 2, "61% C 2p, 32% Ru 4d"], [12.9, 26.6, 4, "58% C 2p, 35% H 1s"], [13.1, 29.4, 2, "88% C 2p"], [13.3, 36.6, 4, "76% C 2p"], [14.3, 34.6, 4, "65% C 2p, 26% H 1s"], [17.8, 27.2, 2, "52% C 2p, 28% H 1s"], [18.2, 36.7, 4, "48% C 2p, 26% C 2s"], [20.7, 33.9, 2, "52% C 2s, 41% H 1s"], [22.8, 42.5, 4, "54% C 2s, 29% C 2p"], [27.0, 40.2, 2, "61% C 2s, 24% C 2p"], [51.9, 60.2, 4, "99% Ru 4p", "DFT's"], [52.9, 59.5, 2, "97% Ru 4p", "DFT's"], [75.7, 37.4, 2, "95% Ru 4s", "DFT's"], [279.8, 435.5, 12, "99% C 1s", "DFT's"]], "BEB_cross_section_Å²": {"8 eV": 0.272, "10 eV": 1.52, "12 eV": 3.17, "15 eV": 6.1, "20 eV": 11.0, "30 eV": 17.7, "50 eV": 22.7, "70 eV": 23.6, "100 eV": 22.7, "200 eV": 17.9, "500 eV": 10.4, "1000 eV": 6.31}, "its_peak": {"eV": 70, "Å²": 23.6}, "BEB_rate_coefficient_for_Maxwellian_electrons_m³_per_s": {"kT = 2 eV": 1.8e-15, "kT = 3 eV": 9.6e-15, "kT = 5 eV": 4.6e-14, "kT = 10 eV": 1.9e-13}, "agreement": "Its first level, at 7.21 eV, is within 1% of ωB97M-V's vertical ionisation energy without its spin–orbit shift. Its peak is 18% above that on Hartree–Fock's levels, and its rate at kT = 3 eV is 48% above theirs."}, "in_ωB97M-V": {"dipole_moment_D": 1.5, "mean_polarisability_Å³": 15.0}, "atoms_in_ωB97X-D3(BJ)_Å": "Ru 0.000 0.000 0.000; C 1.871 -0.947 -0.342; C 1.709 -0.031 -1.422; C 0.466 -0.337 -2.047; C -0.106 -1.506 -1.419; C 0.775 -1.889 -0.350; H 2.699 -0.951 0.367; H 2.375 0.793 -1.676; H 0.022 0.212 -2.879; H -1.024 -2.011 -1.718; H 0.655 -2.740 0.319; C -1.597 -0.194 1.268; H -1.236 0.115 2.276; H -2.132 -1.150 1.380; H -2.338 0.578 0.958", "run_times": ["ωB97X-D3(BJ) relaxations of a neutral species, with its vibrations, and its single points in four functionals and with spin–orbit coupling, and its ions at that structure, its Hartree–Fock orbitals and its dipole in small fields, in PySCF (15 atoms): 1,286 s on 8 vCPUs (Intel Xeon).", "ωB97X-D3(BJ) single points of a neutral and its cation, with the neutral's Hartree–Fock orbitals and G0W0 levels, in PySCF (15 atoms): 134 s on 8 vCPUs (AMD EPYC)."]}